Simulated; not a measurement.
{"formula": "Mg8Rh2Pd", "space_group": "C2/m", "property": "surface energy and work function", "of": {"face": "(0 1 0)", "termination": "Mg8Rh2Pd, with Mg8Rh2Pd at 2.25 Å beneath it as cut"}, "method": {"name": "r²SCAN on a slab", "program": "dft", "known_error": "In our r²SCAN tests, work functions were 0.2 eV too low on average and up to 0.7 (37 faces of 16 crystals), and five elements' mean surface energies within 21% of measurement; compounds' are untested."}, "notes": ["The surface stress is rough: in our test on one face of a metal, it went from 0.8 to 1.9 N/m with the mesh and the thickness.", "The slab is bare and stoichiometric. A learned potential (PET-OMat) chose its cut and starting positions, from which r²SCAN relaxed it. A reconstruction may have been missed, and no other thickness was tried."], "structure": {"cell": {"a": 13.941, "b": 4.493, "c": 6.922, "beta": 116.86}, "sites": [["Mg", "4i", 0.1179, 0, 0.4491], ["Mg", "4i", 0.1755, 0, 0.9174], ["Mg", "4i", 0.3474, 0, 0.7876], ["Mg", "4i", 0.4621, 0, 0.2724], ["Rh", "4i", 0.2883, 0, 0.3495], ["Pd", "2a", 0, 0, 0]], "relaxed_in": "r²SCAN", "starting_structure": "a calculated one from the Alexandria database", "slab": {"atoms": 55, "thickness_A": 11.2, "surface_cell": {"a": 6.92, "b": 12.45, "gamma": 87.1}}}, "values": {"surface_energy_J_per_m2": 1.04, "work_function_eV": 3.83, "tensile_surface_stress_averaged_over_directions_N_per_m": 0.9, "outer_atoms_move_out_from_slab_middle_A": {"Mg": {"least": -0.14, "greatest": 0.36}, "Rh": -0.25, "Pd": -0.51}}, "ground_state": {"method": "r²SCAN", "program": "dft", "energy_above_hull_meV_per_atom": 24, "magnetic_order": "none"}, "notes_on_the_results": {"notes": ["The cut breaks 20.9 Mg–Mg (2.86 to 3.15 Å), 13.9 Mg–Rh (2.66 to 3.09 Å) and 9.3 Mg–Pd (2.98 to 3.13 Å) bonds per nm², for the two new faces together."]}, "run_times": {"this_property": ["The learned potential PET-OMat, first guess at the structure, which DFT may not use (11 atoms): 14 s on 4 vCPUs (AMD EPYC).", "The learned potential PET-OMat, screening and relaxations of candidate slabs, 4 runs (at most 112 atoms): from 36 s (1 face) to 5.8 min (20 faces) on 16 vCPUs (Intel Xeon), summing to 8.6 min.", "r²SCAN relaxation in a fixed cell, 3 runs (cell with vacuum): from 77 s (55 atoms, 18 k-points, 5 steps) to 85 s (55 atoms, 20 k-points, 4 steps) on 16 vCPUs (Intel Xeon), summing to 4.1 min.", "r²SCAN single point, 6 runs: from 47 s (11 atoms, 1,120 k-points) to 2.2 min (33 atoms, 64 k-points, cell with vacuum) on 16 vCPUs (Intel Xeon), summing to 8.1 min.", "Together these used 5.5 vCPU-hours.", "These runs were for 3 cuts of its faces together."]}}